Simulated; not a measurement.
{"property": "core-level binding energies and their shifts (XPS)", "surface": "bare wurtzite ZnO(10-10)", "species": "HCOOH (formic acid), after a reaction on the surface. It is split into CHO2 (bonded to the surface's Zn) and H (bonded to the surface's O). Within the adsorbate 1 O–H bond opened.", "structure_from": "r²SCAN+rVV10 in our DFT code relaxed it, after a search with a learned potential. That search was for the whole adsorbate and met this product on the way, so other products may lie lower, and the barrier to it wasn't calculated. In that functional it lies at -2.40 eV from the clean slab and the free adsorbate.", "series": ["Core levels of the products of the adsorption of HCOOH on the bare nonpolar faces of hexagonal semiconductors, changing the compound", "Core levels of the products of the adsorption of HCOOH on bare oxides, changing the oxide", "Core levels of the products of the adsorption of HCOOH on wurtzite ZnO(10-10), changing how the surface is ended"], "slab": "The slab was cut from the bulk crystal, with 4 bilayers, of which the lowest 2 are held. Its back is bare and relaxed. Here its cell has 64 Zn, 66 O, C and 2 H in all, on 1.34 nm², which makes 0.75 of the added species per nm².", "definition": "A binding energy is the energy that takes one electron out of that atom's core shell, with the other electrons relaxed and the nuclei held, as in the main line of an X-ray photoelectron spectrum (XPS). It counts from the clean face's vacuum level, with the substrate's own lines held where they are on the clean face, as spectra are aligned in practice. A measured spectrum counts from the sample's Fermi level, and so lies several eV lower, so it's the distances between the lines here, the substrate's included, that compare with one. A shift is this line less the other, so that a positive one is a higher binding energy. Its initial-state part is the change in the depth of the shell's Kohn–Sham level without a hole, and its final-state part is the rest, which is negative where the hole is better screened. Satellites, multiplets and vibrations are left out.", "method": "Plane-wave PAW DFT in VASP 6.6.1, in r²SCAN, HSE06 and PBEsol, all on that one structure, with a cutoff of 450 eV, real-space projectors, Gaussian smearing of 0.05 eV, the Γ point, and the Coulomb kernel cut off across the vacuum. The PAW files are Zn, O, C and H. Each energy is the difference of two self-consistent total energies, with and without the hole (ΔSCF). The hole is spherical and has no spin, and the rest of the core is frozen. The runs have no spin. The electron leaves the slab. Our own classical correction turns the thin slab, with a hole in every cell, into a thick solid with one hole. It treats the hole as a charge in a layered dielectric (after Komsa and Pasquarello, Phys. Rev. Lett. 110, 095505, 2013), whose permittivity is the slab's own answer to a field in r²SCAN. With a hole the bands' fillings are held, with few or no empty bands, so VASP's warnings of too few bands and of their order are expected. The energy is minimised until a step gains under 3 meV, or for at most 16 steps (twice, if those still gain over 30), in PBEsol from the ground state's orbitals, and then in each other functional from the last one's. That aims at the state which grows out of the ground state, though where the hole pulls an empty level down, electrons can drift into it. Charges are Bader's, from critic2, and count the hole's own. They're only a rough guide to a shift, since a hole makes its atom's basin swell, and the border between two atoms of one element moves easily. So a species' gain of Bader electrons overstates what the hole draws from the slab, most of all where its atom is bonded to the surface. A bond here is a distance within about 0.4 Å of the sum of two covalent radii.", "scale": "The calculation gives only differences, so each functional is made to match one measured line of each element, which no shift depends on: O 1s at 539.9 eV in H2O gas (as given by Ozaki et al., 2016); C 1s at 290.84 eV in CH4 gas (as given by Wang and Chong, 2025); Zn 2p3/2 at 1021.8 eV from the Fermi level in zinc (as given by the X-Ray Data Booklet), with HSE06 made to match r²SCAN on ZnMe2 gas instead. ", "known_errors": "Our lab check was on OH, water and small molecules on oxides, half of them on TiO₂. r²SCAN missed 14 measured shifts between two lines of one element in one sample by 0.30 eV on average, or 11% of their mean size (HSE06 by 0.31 eV and PBEsol by 0.29 eV), and by 1.1 at most, and had the right sign in 14 of the 14 of 0.2 eV or more. It missed 4 distances between lines of unlike elements by 0.34 eV on average, or 0.16% (HSE06 by 0.26 eV and PBEsol by 0.53 eV), and by 0.5 at most. That met our own marks. The scale of Zn is set in a metallic crystal, and carries over to other materials less well. On such scales r²SCAN's binding energies of gases were off from measurements by -0.1 to +0.1 eV for Sn, -1.2 to -0.3 eV for Ti, -1.1 to -0.3 eV for Cr, +0.3 to +0.4 eV for Fe and +0.2 to +0.9 eV for Co (at most 0.3%), and no other element was tested. A distance between such a line and another element's has that error too, and shifts between like compounds should be surer. On the molecules by which we chose the PAW files, r²SCAN's shifts differed on average from those of all-electron PySCF, whose whole core relaxes, by 0.03 eV for O (2%; 8 molecules; 0.05 eV in the final-state part alone), 0.05 eV for C (1%; 10 molecules; 0.03 eV in the final-state part alone) and 0.14 eV for Zn (6%; 3 molecules; 0.29 eV in the final-state part alone). In tests on a few insulators and semiconductors, a line moved by 0.03 eV on average and 0.16 at most with the holes twice as far apart, at the same coverage (21 holes, in PBEsol); by 0.03 eV on average and 0.10 at most with a thicker slab (9 holes, in PBEsol); by 0.01 eV on average and 0.08 at most with a finer k-mesh (15 holes, in PBEsol); by 0.03 eV on average and 0.13 at most with a cutoff of 600 eV and exact projectors (9 holes, in r²SCAN). Between our thin slabs of one compound, the distance of the substrate's own lines from each other varies by up to about 0.4 eV (0.7 in SrTiO₃). No shift of a surface species from a free molecule was checked against measurements, and such a one also has the error of the face's vacuum level. The lines are for this coverage, and include the field of the species in the other cells. In three PBEsol tests outside metals, a quarter of the coverage moved a line by 0.14 to 0.37 eV, or 14 to 27% of the species' change to the vacuum level. A line also depends on its structure: bonds 0.02 Å shorter moved one molecule's Hf 4f by 0.22 eV.", "substrate": {"about": "Its own lines are of a hole on one atom near the clean slab's middle, which is only 5 Å under its outermost atoms, moved by their initial-state shifts to the mean of that element's atoms there.", "binding_energy_eV": {"Zn 2p3/2": {"r²SCAN": 1026.1, "HSE06": 1026.16, "PBEsol": 1026.03}, "O 1s": {"r²SCAN": 535.47, "HSE06": 535.37, "PBEsol": 535.62}}, "electronic_permittivity_in_the_slab's_middle_in_r²SCAN": 4.6, "change_of_the_vacuum_level_from_the_clean_face's_in_r²SCAN_eV": -0.18}, "lines": [{"line": "O 1s", "atom": "O1", "which_is": "O in CHO2, bonded to C, and to Zn of the surface", "atoms_like_it_with_itself": 2, "bond_lengths_ang": {"C": [1.25], "surface Zn": [1.98]}, "height_over_the_clean_face's_outermost_heavy_atom_ang": 1.8, "binding_energy_eV": {"r²SCAN": 537.33, "HSE06": 537.27, "PBEsol": 537.37}, "shifts": [{"from": "the substrate's own line", "eV": {"r²SCAN": 1.86, "HSE06": 1.9, "PBEsol": 1.76}, "initial-state_part_in_r²SCAN_eV": 0.37, "final-state_part_in_r²SCAN_eV": 1.49}, {"from": "free HCOOH's O bonded to C", "eV": {"r²SCAN": -1.55, "HSE06": -1.6, "PBEsol": -1.59}, "initial-state_part_in_r²SCAN_eV": 0.39, "final-state_part_in_r²SCAN_eV": -1.94}], "in_r²SCAN": {"bader_charge_without_and_with_the_hole_e": [-1.22, -0.71], "species'_gain_of_bader_electrons_with_the_hole": 0.21, "range_of_the_like_atoms'_initial-state_shifts_from_this_one_eV": [0.0, 0.1], "correction_for_the_hole's_images_already_included_eV": 2.7}}, {"line": "C 1s", "atom": "C2", "which_is": "C in CHO2, bonded to H and 2 O", "atoms_like_it_with_itself": 1, "bond_lengths_ang": {"H": [1.1], "O": [1.25, 1.27]}, "height_over_the_clean_face's_outermost_heavy_atom_ang": 2.4, "doubt": "Its energy was slow to settle, probably as electrons drifted into a level that the hole pulls down. So every functional's value may include some or all of that transfer, and a measured line may be split, or lie higher. ", "binding_energy_eV": {"r²SCAN": 293.54, "HSE06": 293.95, "PBEsol": 293.39}, "shifts": [{"from": "free HCOOH's C bonded to H and 2 O", "eV": {"r²SCAN": -2.18, "HSE06": -1.97, "PBEsol": -2.19}, "initial-state_part_in_r²SCAN_eV": 0.05, "final-state_part_in_r²SCAN_eV": -2.23}], "in_r²SCAN": {"bader_charge_without_and_with_the_hole_e": [1.66, 0.48], "species'_gain_of_bader_electrons_with_the_hole": 0.42, "correction_for_the_hole's_images_already_included_eV": 2.62}}, {"line": "Zn 2p3/2", "atom": "Zn3", "which_is": "surface Zn bonded to 3 O, and to O of the species", "atoms_like_it_with_itself": 1, "bond_lengths_ang": {"O": [1.9, 1.99, 1.99], "species O": [1.98]}, "height_over_the_clean_face's_outermost_heavy_atom_ang": 0.0, "binding_energy_eV": {"r²SCAN": 1026.12, "HSE06": 1026.18, "PBEsol": 1026.09}, "shifts": [{"from": "the substrate's own line", "eV": {"r²SCAN": 0.02, "HSE06": 0.02, "PBEsol": 0.06}, "initial-state_part_in_r²SCAN_eV": -0.21, "final-state_part_in_r²SCAN_eV": 0.23}], "in_r²SCAN": {"bader_charge_without_and_with_the_hole_e": [1.31, 1.9], "correction_for_the_hole's_images_already_included_eV": 2.4}}, {"line": "Zn 2p3/2", "atom": "Zn4", "which_is": "surface Zn bonded to 3 O, and to O of the species", "atoms_like_it_with_itself": 1, "bond_lengths_ang": {"O": [1.93, 1.94, 2.07], "species O": [1.94]}, "height_over_the_clean_face's_outermost_heavy_atom_ang": 0.0, "binding_energy_eV": {"r²SCAN": 1026.75, "HSE06": 1026.84, "PBEsol": 1026.67}, "shifts": [{"from": "the substrate's own line", "eV": {"r²SCAN": 0.65, "HSE06": 0.67, "PBEsol": 0.64}, "initial-state_part_in_r²SCAN_eV": 0.35, "final-state_part_in_r²SCAN_eV": 0.3}], "in_r²SCAN": {"bader_charge_without_and_with_the_hole_e": [1.31, 1.91], "correction_for_the_hole's_images_already_included_eV": 2.41}}, {"line": "O 1s", "atom": "O5", "which_is": "surface O bonded to H and 3 Zn", "atoms_like_it_with_itself": 1, "bond_lengths_ang": {"H": [0.96], "Zn": [2.02, 2.04, 2.07]}, "height_over_the_clean_face's_outermost_heavy_atom_ang": 0.0, "binding_energy_eV": {"r²SCAN": 537.63, "HSE06": 537.59, "PBEsol": 537.62}, "shifts": [{"from": "the substrate's own line", "eV": {"r²SCAN": 2.16, "HSE06": 2.22, "PBEsol": 2.0}, "initial-state_part_in_r²SCAN_eV": 1.04, "final-state_part_in_r²SCAN_eV": 1.12}], "in_r²SCAN": {"bader_charge_without_and_with_the_hole_e": [-1.3, null], "correction_for_the_hole's_images_already_included_eV": 2.39}}], "agreement_of_the_functionals": {"shifts_whose_sign_they_agree_on": 5, "shifts_whose_sign_they_disagree_on": 0, "other_shifts_within_0.1_eV_of_zero_in_one_or_more": 1, "their_mean_span": "0.12 eV, or 8% of the shifts' mean size"}, "clean_face's_top_atoms'_binding_energies_in_r²SCAN_eV": ["O bonded to 3 Zn, 0.0 Å deep: 534.74", "Zn bonded to 3 O, 0.3 Å deep: 1026.92", "Zn bonded to 4 O, 0.8 Å deep: 1025.75", "O bonded to 4 Zn, 1.0 Å deep: 535.83"], "structure": {"about": "In Å, with z along the outward normal. The atoms with lines are numbered, and the rest of the species and the slab's nearest atoms follow.", "cell_ang": [[12.903, 0.0, 0.0], [0.0, 10.392, 0.0], [0.0, 0.0, 23.0]], "atoms": ["O1 0.00 0.00 0.00", "C2 1.12 -0.01 0.55", "Zn3 -0.47 0.67 -1.80", "Zn4 2.63 0.48 -1.84", "O5 2.70 2.55 -1.87", "O 2.25 0.26 0.05", "H 1.14 -0.29 1.62", "H 2.66 2.79 -0.94", "O -0.51 2.57 -1.83", "O 1.07 0.00 -2.86", "O 4.27 0.02 -2.75", "O -2.08 -0.02 -2.73", "Zn 4.38 3.21 -2.76", "Zn 0.98 3.15 -2.79", "O 2.68 7.85 -1.88", "Zn 1.03 8.45 -2.70", "Zn 4.32 8.44 -2.67", "Zn -2.13 3.14 -2.64", "O 1.11 5.12 -2.82", "O 4.30 2.56 -4.61", "O 4.28 5.17 -2.80", "O 1.10 2.57 -4.66", "O 5.90 2.60 -1.81", "Zn -2.13 8.40 -2.63", "Zn 1.08 0.60 -4.71", "Zn -3.72 0.76 -2.16", "Zn -2.10 0.58 -4.64", "Zn 4.28 0.59 -4.67", "O -0.52 7.72 -1.87", "Zn 5.93 0.78 -2.16", "Zn 2.67 6.06 -2.25"]}, "run_times": ["the ground state of a slab in VASP, in PBEsol and then r²SCAN and then HSE06, with its answer to a field (133 atoms): 2,516 s on 16 vCPUs (AMD EPYC).", "a core hole of a slab in VASP, in PBEsol and then r²SCAN and then HSE06, 5 runs (133 atoms): 2,298 to 4,306 s each on 16 vCPUs (AMD EPYC, Intel Xeon)."]}